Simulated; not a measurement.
{"formula": "YFe3Ga2", "space_group": "P6/mmm", "property": "orbital make-up of the electronic states", "method": {"name": "r²SCAN, with Löwdin's projections of the states", "program": "our DFT code", "known_error": "In our tests on 61 crystals, our DFT code and VASP agreed within 0.05 eV on a centre and 1 point on a share nine times in ten, but another choice of orbitals often changes a share by 10 to 60% of itself, and typically moves a centre by 0.1 eV, or by 0.3 for an early metal's d and 0.7 for a metal's p."}, "notes": ["Our DFT code projects the states on free atoms' orbitals, made orthogonal by Löwdin's method, and our own script averages over energy, so counts and shares are approximate.", "A shell's centre is the mean energy of the middle 80% of its filled states, over all its element's atoms, and its marks are the means around their 10% and 90% points. Its count includes its share of the bonds, so a formally empty shell has one too.", "Energies are from the Fermi level, and states are counted down to −12 eV, or −17 for Y 4d, Ga 4s and Ga 4p. A shell may have gaps between its marks, so its centre is a mean and needn't be a level. Weight in a distant band can pull a mark far out, and the centre too.", "Densities of states are of both spins, and are converged to about 5%, except beside narrow peaks and in dips. Those at the Fermi level are averaged over about 0.1 eV, so beside a steep edge they take in its tail.", "The rest of the states lies in shells that aren't named, such as most elements' outer s, or in no orbital, as between the atoms. Most metals' empty p shells aren't projected on, so their neighbours' counts and shares take in part of that weight.", "The d shell of Y is wide enough to take in part of the neighbours' states, so its weight in the filled states and at the Fermi level can be too high.", "The remaining notes are on the crystal's structure and ground state.", "r²SCAN puts the magnetic metals Cr, Fe and Co too low in energy beside many of their compounds, so one that has been made can seem unstable, most of all where that element is among its competing phases.", "r²SCAN can give a metal moments that are too large, or that the real one lacks, and can choose the wrong order."], "values": {"filled_shells": {"Y 4d": {"electrons_per_atom": 2.2, "centre_eV": -2.25, "lower_mark_eV": -6.7, "upper_mark_eV": -0.3}, "Fe 3d": {"electrons_per_atom": 6.7, "centre_eV": -2.33, "lower_mark_eV": -3.9, "upper_mark_eV": -0.7}, "Ga 4s": {"electrons_per_atom": 1.2, "centre_eV": -7.03, "lower_mark_eV": -9.3, "upper_mark_eV": -2.6}, "Ga 4p": {"electrons_per_atom": 2.5, "centre_eV": -3.18, "lower_mark_eV": -6.7, "upper_mark_eV": -0.8}}, "states_at_the_fermi_level_per_eV_per_atom": 0.53, "mean_states_per_eV_per_atom_in_ranges_from_the_fermi_level": {"−1.5 to 0 eV": 0.97, "−0.3 to 0 eV": 0.68, "0 to 0.3 eV": 0.39, "0 to 1.5 eV": 0.6}, "shares_at_the_fermi_level_percent": {"Fe 3d": 65, "Ga 4p": 12, "Y 4d": 12, "Ga 4s": 1, "the rest": 10}, "states_at_the_fermi_level_per_eV_per_atom_of_its_element": {"Y 4d": 0.37, "Fe 3d": 0.69, "Ga 4s": 0.016, "Ga 4p": 0.19}}, "structure": {"cell": {"a": 5.155, "c": 4.043}, "sites": [["Y", "1a", 0, 0, 0], ["Fe", "3g", 0.5, 0, 0.5], ["Ga", "2c", "1/3", "2/3", 0]], "relaxed_in": "r²SCAN", "starting_structure": "a calculated one from the Alexandria database"}, "ground_state": {"method": "r²SCAN", "program": "our DFT code", "energy_above_hull_meV_per_atom": 136, "magnetic_order": "ferromagnetic"}, "notes_on_the_results": {"notes": ["Within 1.5 eV of the Fermi level the density of states, per eV and atom and averaged over about 0.1 eV, is highest (1.30) at −1.25 eV. Within 1.5 eV of the Fermi level it is lowest (0.37) at +0.15 eV."]}, "run_times": {"this_property": ["Our DFT code, r²SCAN single point with density of states (6 atoms, 576 k-points, 3,600-point k-mesh for the density of states, spin-polarised): 17 s on 16 vCPUs (AMD EPYC)."]}}